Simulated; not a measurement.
{"material": "monolayer PdSe₂ on Ti₂CCl₂", "family": "contacts to monolayer semiconductors", "design": {"channel": "PdSe2", "contact": "Ti2CCl2", "face": null}, "system": "monolayer PdSe₂ on Ti₂CCl₂", "channel": "PdSe₂", "contact": "Ti₂CCl₂", "contact_structure": "chlorine-ended MXene", "contact_face": "(0001)", "method": "One unstrained sheet on a slab of the contact, relaxed in r²SCAN+rVV10 by our DFT code, with 0.1 eV of Gaussian smearing, from a structure that the learned potential PET-MAD had chosen and relaxed. The free sheet's HSE06 band edges, with spin–orbit shifts from r²SCAN in VASP, are placed by the electrostatic potential at the sheet's innermost atoms. The values are the cells' weighted mean.", "check_against_measurements": {"summary": "Against published spectra of 18 monolayers on clean conductors (such as those of Bruix et al.), hole barriers were 0.20 eV off (root mean square, and 0.64 at worst), and the change from one channel to another 0.13 eV off, while three monolayer transistors' electron barriers (Xing et al. and Liu et al.) were 0.16 to 0.63 eV under the calculated ones. The change from one contact to another is much less sure: in those spectra it was 0.23 eV off, no better than predicting no change (0.20), and in devices, mostly of thicker flakes that were calculated as one sheet, it was 0.34 eV off against 0.42, a gain that rests on one laboratory's series, with only 5 of 14 large calculated changes measured at half their size or more. One more measured contact gave no result, as its relaxation didn't settle. A later comparison, with one spectrum each of MoSSe, WSSe, PtTe₂, phosphorene, arsenene and PbI₂ (such as that of Sakano et al.), was worse: their hole barriers were 0.38 eV off (0.73 for phosphorene), and a change of channel 0.41 eV, against 0.73 for predicting none. Beyond those, only the dichalcogenides of Mo and W, PtSe₂, InSe and GaSe were compared. The other properties, the metallic compounds and most of the other contacts weren't.", "properties": {"electron barrier": {"bar": "missed, with an error of 0.23 eV in a change of contact in spectra, against 0.20 for predicting no change, though it met the bar in devices and, over all the spectra, for a change of channel", "least_change_taken_as_resolved": "0.45 eV"}, "hole barrier": {"bar": "missed, with an error of 0.23 eV in a change of contact in spectra, against 0.20 for predicting no change, though it met the bar in devices and, over all the spectra, for a change of channel", "least_change_taken_as_resolved": "0.45 eV"}}, "failed": {"a barrier's change between two contacts, against spectra": "an error in a change of 0.23 eV, against a bar of 0.40 and 0.20 for predicting no change, though it beat that against devices"}}, "limits": "This is an ideal, clean and static contact to an undoped sheet, unlike a metal that is evaporated straight onto one. The free sheet's edges are moved rigidly, which leaves out the contact's screening of the gap and the mixing of their states. Barriers read from transistors can be far lower. Only pure Fe, Co and Ni have spin, and no charge density wave is looked for. The sheet can shift one thin slab's work function by up to about 0.3 eV.", "definitions": "The electron barrier is the sheet's conduction edge less the Fermi level, and the hole barrier the Fermi level less its valence edge. The spacing is between the two facing planes of atoms. The work of separation parts the two without letting either relax.", "free_sheet": {"structure": "pentagonal", "lattice_A": [5.642, 5.847], "ionisation_energy_eV": 5.971, "electron_affinity_eV": 3.726}, "values": {"electron_barrier_eV": 0.988, "hole_barrier_eV": 1.257, "work_function_of_slab_underside_eV": 4.632, "vacuum_level_change_on_adding_sheet_eV": 0.103, "rigid_work_of_separation_J_per_m2": 0.233, "spacing_between_outer_planes_A": 3.256}, "cells": [{"contact_thickness": "2 layers", "contact_strains": [0.0176, -0.0344], "area_A2": 131.93, "weight": 0.757, "values": {"electron_barrier_eV": 0.933, "hole_barrier_eV": 1.312, "work_function_of_slab_underside_eV": 4.579, "vacuum_level_change_on_adding_sheet_eV": 0.101, "rigid_work_of_separation_J_per_m2": 0.233, "spacing_between_outer_planes_A": 3.271}, "largest_force_eV_per_A": 0.006, "structure_from_learned_potential": {"cell_A": [[11.283, 0.0, 0.0], [0.0, 11.693, 0.0], [0.0, 0.0, 33.263]], "symbols": ["Se", "Se", "Pd", "Pd", "Se", "Se", "Se", "Se", "Pd", "Pd", "Se", "Se", "Se", "Se", "Pd", "Pd", "Se", "Se", "Se", "Se", "Pd", "Pd", "Se", "Se", "Cl", "Cl", "Cl", "Cl", "Cl", "Cl", "Cl", "Cl", "Cl", "Cl", "Cl", "Cl", "Cl", "Cl", "Cl", "Ti", "Ti", "Ti", "Ti", "Ti", "Ti", "Ti", "Ti", "Ti", "Ti", "Ti", "Ti", "Ti", "Ti", "Ti", "C", "C", "C", "C", "C", "C", "C", "C", "C", "C", "C", "C", "C", "C", "C", "Ti", "Ti", "Ti", "Ti", "Ti", "Ti", "Ti", "Ti", "Ti", "Ti", "Ti", "Ti", "Ti", "Ti", "Ti", "Cl", "Cl", "Cl", "Cl", "Cl", "Cl", "Cl", "Cl", "Cl", "Cl", "Cl", "Cl", "Cl", "Cl", "Cl", "Cl", "Cl", "Cl", "Cl", "Cl", "Cl", "Cl", "Cl", "Cl", "Cl", "Cl", "Cl", "Cl", "Cl", "Cl", "Ti", "Ti", "Ti", "Ti", "Ti", "Ti", "Ti", "Ti", "Ti", "Ti", "Ti", "Ti", "Ti", "Ti", "Ti", "C", "C", "C", "C", "C", "C", "C", "C", "C", "C", "C", "C", "C", "C", "C", "Ti", "Ti", "Ti", "Ti", "Ti", "Ti", "Ti", "Ti", "Ti", "Ti", "Ti", "Ti", "Ti", "Ti", "Ti", "Cl", "Cl", "Cl", "Cl", "Cl", "Cl", "Cl", "Cl", "Cl", "Cl", "Cl", "Cl", "Cl", "Cl", "Cl"], "positions_A": [[0.492, 1.466, 26.238], [2.114, 4.382, 26.188], [2.695, 2.143, 25.418], [5.507, 5.069, 25.417], [3.288, 5.754, 24.652], [4.918, 2.823, 24.662], [0.502, 7.288, 26.263], [2.122, 10.224, 26.24], [2.702, 7.989, 25.439], [5.515, 10.916, 25.431], [3.283, 11.581, 24.684], [4.924, 8.675, 24.673], [6.096, 1.462, 26.205], [7.712, 4.383, 26.236], [8.328, 2.149, 25.473], [11.162, 5.065, 25.463], [8.929, 5.753, 24.734], [10.553, 2.822, 24.722], [6.097, 7.302, 26.206], [7.721, 10.231, 26.248], [8.332, 7.994, 25.484], [11.172, 10.913, 25.503], [8.951, 11.599, 24.755], [10.569, 8.668, 24.775], [9.026, 2.393, 21.377], [6.025, 1.606, 21.375], [3.011, 0.844, 21.362], [0.0, 0.055, 21.385], [9.786, 5.513, 21.364], [6.773, 4.728, 21.384], [3.763, 3.952, 21.375], [0.76, 3.175, 21.376], [10.526, 8.634, 21.355], [7.523, 7.848, 21.382], [4.513, 7.067, 21.377], [1.501, 6.295, 21.379], [8.271, 10.962, 21.365], [5.264, 10.193, 21.373], [2.253, 9.41, 21.386], [10.786, 1.85, 19.709], [7.775, 1.07, 19.703], [4.769, 0.293, 19.702], [1.757, 11.204, 19.708], [0.257, 4.968, 19.704], [8.527, 4.188, 19.706], [5.521, 3.408, 19.708], [2.51, 2.633, 19.702], [1.007, 8.086, 19.705], [9.278, 7.308, 19.701], [6.271, 6.525, 19.709], [3.261, 5.75, 19.707], [10.031, 10.428, 19.702], [7.022, 9.643, 19.704], [4.011, 8.866, 19.708], [10.284, 3.666, 18.592], [7.275, 2.887, 18.589], [4.267, 2.109, 18.588], [1.257, 1.328, 18.59], [11.035, 6.785, 18.588], [8.026, 6.004, 18.59], [5.018, 5.225, 18.591], [2.01, 4.447, 18.587], [0.505, 9.902, 18.589], [8.778, 9.124, 18.588], [5.768, 8.342, 18.592], [2.761, 7.564, 18.59], [9.532, 0.55, 18.59], [6.523, 11.461, 18.588], [3.512, 10.683, 18.591], [9.028, 2.367, 17.472], [6.019, 1.588, 17.47], [3.01, 0.808, 17.471], [0.001, 0.029, 17.472], [9.78, 5.485, 17.471], [6.77, 4.705, 17.472], [3.763, 3.927, 17.471], [0.753, 3.147, 17.471], [10.532, 8.604, 17.469], [7.521, 7.823, 17.472], [4.514, 7.044, 17.473], [1.506, 6.265, 17.471], [8.275, 10.942, 17.469], [5.265, 10.162, 17.472], [2.258, 9.383, 17.472], [10.782, 1.819, 15.803], [7.773, 1.039, 15.803], [4.764, 0.26, 15.803], [1.755, 11.173, 15.803], [0.251, 4.937, 15.803], [8.525, 4.158, 15.803], [5.516, 3.378, 15.803], [2.507, 2.598, 15.803], [1.003, 8.055, 15.803], [9.277, 7.276, 15.803], [6.268, 6.496, 15.803], [3.26, 5.717, 15.803], [10.029, 10.394, 15.803], [7.021, 9.614, 15.803], [4.012, 8.835, 15.803], [9.026, 2.339, 12.582], [6.018, 1.559, 12.582], [3.009, 0.78, 12.582], [0.0, 0.0, 12.582], [9.779, 5.457, 12.582], [6.77, 4.677, 12.582], [3.761, 3.898, 12.582], [0.752, 3.118, 12.582], [10.531, 8.575, 12.582], [7.522, 7.795, 12.582], [4.513, 7.016, 12.582], [1.504, 6.236, 12.582], [8.274, 10.914, 12.582], [5.266, 10.134, 12.582], [2.257, 9.354, 12.582], [10.782, 1.819, 10.908], [7.773, 1.039, 10.908], [4.764, 0.26, 10.908], [1.755, 11.173, 10.908], [0.251, 4.937, 10.908], [8.525, 4.158, 10.908], [5.516, 3.378, 10.908], [2.507, 2.598, 10.908], [1.003, 8.055, 10.908], [9.277, 7.276, 10.908], [6.268, 6.496, 10.908], [3.26, 5.717, 10.908], [10.029, 10.394, 10.908], [7.021, 9.614, 10.908], [4.012, 8.835, 10.908], [10.28, 3.638, 9.792], [7.271, 2.858, 9.792], [4.262, 2.079, 9.792], [1.254, 1.299, 9.792], [11.032, 6.756, 9.792], [8.024, 5.976, 9.792], [5.015, 5.197, 9.792], [2.006, 4.417, 9.792], [0.501, 9.874, 9.792], [8.776, 9.095, 9.792], [5.767, 8.315, 9.792], [2.758, 7.536, 9.792], [9.528, 0.52, 9.792], [6.519, 11.433, 9.792], [3.51, 10.654, 9.792], [9.026, 2.339, 8.674], [6.018, 1.559, 8.674], [3.009, 0.78, 8.674], [0.0, 0.0, 8.674], [9.779, 5.457, 8.674], [6.77, 4.677, 8.674], [3.761, 3.898, 8.674], [0.752, 3.118, 8.674], [10.531, 8.575, 8.674], [7.522, 7.795, 8.674], [4.513, 7.016, 8.674], [1.504, 6.236, 8.674], [8.274, 10.914, 8.674], [5.266, 10.134, 8.674], [2.257, 9.354, 8.674], [10.782, 1.819, 7.0], [7.773, 1.039, 7.0], [4.764, 0.26, 7.0], [1.755, 11.173, 7.0], [0.251, 4.937, 7.0], [8.525, 4.158, 7.0], [5.516, 3.378, 7.0], [2.507, 2.598, 7.0], [1.003, 8.055, 7.0], [9.277, 7.276, 7.0], [6.268, 6.496, 7.0], [3.26, 5.717, 7.0], [10.029, 10.394, 7.0], [7.021, 9.614, 7.0], [4.012, 8.835, 7.0]]}, "structure_after_dft": {"cell_A": [[11.283, 0.0, 0.0], [0.0, 11.693, 0.0], [0.0, 0.0, 33.263]], "symbols": ["Se", "Se", "Pd", "Pd", "Se", "Se", "Se", "Se", "Pd", "Pd", "Se", "Se", "Se", "Se", "Pd", "Pd", "Se", "Se", "Se", "Se", "Pd", "Pd", "Se", "Se", "Cl", "Cl", "Cl", "Cl", "Cl", "Cl", "Cl", "Cl", "Cl", "Cl", "Cl", "Cl", "Cl", "Cl", "Cl", "Ti", "Ti", "Ti", "Ti", "Ti", "Ti", "Ti", "Ti", "Ti", "Ti", "Ti", "Ti", "Ti", "Ti", "Ti", "C", "C", "C", "C", "C", "C", "C", "C", "C", "C", "C", "C", "C", "C", "C", "Ti", "Ti", "Ti", "Ti", "Ti", "Ti", "Ti", "Ti", "Ti", "Ti", "Ti", "Ti", "Ti", "Ti", "Ti", "Cl", "Cl", "Cl", "Cl", "Cl", "Cl", "Cl", "Cl", "Cl", "Cl", "Cl", "Cl", "Cl", "Cl", "Cl", "Cl", "Cl", "Cl", "Cl", "Cl", "Cl", "Cl", "Cl", "Cl", "Cl", "Cl", "Cl", "Cl", "Cl", "Cl", "Ti", "Ti", "Ti", "Ti", "Ti", "Ti", "Ti", "Ti", "Ti", "Ti", "Ti", "Ti", "Ti", "Ti", "Ti", "C", "C", "C", "C", "C", "C", "C", "C", "C", "C", "C", "C", "C", "C", "C", "Ti", "Ti", "Ti", "Ti", "Ti", "Ti", "Ti", "Ti", "Ti", "Ti", "Ti", "Ti", "Ti", "Ti", "Ti", "Cl", "Cl", "Cl", "Cl", "Cl", "Cl", "Cl", "Cl", "Cl", "Cl", "Cl", "Cl", "Cl", "Cl", "Cl"], "positions_A": [[0.506, 1.463, 26.107], [2.108, 4.369, 26.039], [2.697, 2.14, 25.274], [5.505, 5.067, 25.274], [3.293, 5.769, 24.512], [4.913, 2.832, 24.514], [0.511, 7.271, 26.137], [2.114, 10.21, 26.123], [2.698, 7.988, 25.311], [5.512, 10.915, 25.302], [3.284, 11.582, 24.56], [4.913, 8.685, 24.546], [6.096, 1.455, 26.065], [7.695, 4.37, 26.102], [8.326, 2.148, 25.349], [11.161, 5.065, 25.332], [8.932, 5.766, 24.617], [10.543, 2.832, 24.597], [6.097, 7.288, 26.073], [7.705, 10.22, 26.12], [8.326, 7.994, 25.366], [11.173, 10.918, 25.394], [8.961, 11.608, 24.641], [10.558, 8.684, 24.671], [9.031, 2.393, 21.316], [6.031, 1.607, 21.309], [3.016, 0.848, 21.298], [0.006, 0.057, 21.327], [9.794, 5.513, 21.299], [6.778, 4.73, 21.326], [3.768, 3.953, 21.31], [0.765, 3.177, 21.309], [10.534, 8.634, 21.286], [7.53, 7.851, 21.324], [4.518, 7.067, 21.312], [1.506, 6.296, 21.314], [8.277, 10.963, 21.294], [5.271, 10.196, 21.311], [2.262, 9.411, 21.326], [10.787, 1.856, 19.637], [7.777, 1.074, 19.63], [4.77, 0.297, 19.63], [1.758, 11.209, 19.636], [0.258, 4.974, 19.63], [8.528, 4.193, 19.635], [5.523, 3.412, 19.636], [2.512, 2.638, 19.629], [1.008, 8.092, 19.632], [9.279, 7.313, 19.629], [6.274, 6.53, 19.638], [3.262, 5.753, 19.634], [10.033, 10.432, 19.629], [7.024, 9.648, 19.631], [4.014, 8.871, 19.637], [10.284, 3.666, 18.54], [7.275, 2.886, 18.539], [4.267, 2.108, 18.537], [1.257, 1.327, 18.54], [11.036, 6.785, 18.536], [8.026, 6.003, 18.54], [5.019, 5.225, 18.542], [2.01, 4.447, 18.536], [0.506, 9.903, 18.538], [8.778, 9.124, 18.536], [5.768, 8.341, 18.542], [2.762, 7.564, 18.54], [9.532, 0.549, 18.538], [6.523, 11.46, 18.536], [3.513, 10.682, 18.541], [9.03, 2.359, 17.446], [6.021, 1.579, 17.444], [3.011, 0.8, 17.445], [0.003, 0.021, 17.446], [9.781, 5.476, 17.445], [6.772, 4.697, 17.447], [3.765, 3.919, 17.445], [0.755, 3.138, 17.444], [10.534, 8.596, 17.443], [7.523, 7.814, 17.445], [4.516, 7.035, 17.447], [1.508, 6.257, 17.444], [8.277, 10.934, 17.442], [5.267, 10.153, 17.445], [2.26, 9.375, 17.446], [10.782, 1.819, 15.767], [7.773, 1.039, 15.767], [4.764, 0.26, 15.767], [1.755, 11.173, 15.767], [0.251, 4.937, 15.767], [8.525, 4.158, 15.767], [5.516, 3.378, 15.767], [2.507, 2.598, 15.767], [1.003, 8.055, 15.767], [9.277, 7.276, 15.767], [6.268, 6.496, 15.767], [3.26, 5.717, 15.767], [10.029, 10.394, 15.767], [7.021, 9.614, 15.767], [4.012, 8.835, 15.767], [9.026, 2.339, 12.656], [6.018, 1.559, 12.656], [3.009, 0.78, 12.656], [0.0, 0.0, 12.656], [9.779, 5.457, 12.656], [6.77, 4.677, 12.656], [3.761, 3.898, 12.656], [0.752, 3.118, 12.656], [10.531, 8.575, 12.656], [7.522, 7.795, 12.656], [4.513, 7.016, 12.656], [1.504, 6.236, 12.656], [8.274, 10.914, 12.656], [5.266, 10.134, 12.656], [2.257, 9.354, 12.656], [10.782, 1.819, 10.977], [7.773, 1.039, 10.977], [4.764, 0.26, 10.977], [1.755, 11.173, 10.977], [0.251, 4.937, 10.977], [8.525, 4.158, 10.977], [5.516, 3.378, 10.977], [2.507, 2.598, 10.977], [1.003, 8.055, 10.977], [9.277, 7.276, 10.977], [6.268, 6.496, 10.977], [3.26, 5.717, 10.977], [10.029, 10.394, 10.977], [7.021, 9.614, 10.977], [4.012, 8.835, 10.977], [10.28, 3.638, 9.883], [7.271, 2.858, 9.883], [4.262, 2.079, 9.883], [1.254, 1.299, 9.883], [11.032, 6.756, 9.883], [8.024, 5.976, 9.883], [5.015, 5.197, 9.883], [2.006, 4.417, 9.883], [0.501, 9.874, 9.883], [8.776, 9.095, 9.883], [5.767, 8.315, 9.883], [2.758, 7.536, 9.883], [9.528, 0.52, 9.883], [6.519, 11.433, 9.883], [3.51, 10.654, 9.883], [9.026, 2.339, 8.789], [6.018, 1.559, 8.789], [3.009, 0.78, 8.789], [0.0, 0.0, 8.789], [9.779, 5.457, 8.789], [6.77, 4.677, 8.789], [3.761, 3.898, 8.789], [0.752, 3.118, 8.789], [10.531, 8.575, 8.789], [7.522, 7.795, 8.789], [4.513, 7.016, 8.789], [1.504, 6.236, 8.789], [8.274, 10.914, 8.789], [5.266, 10.134, 8.789], [2.257, 9.354, 8.789], [10.782, 1.819, 7.11], [7.773, 1.039, 7.11], [4.764, 0.26, 7.11], [1.755, 11.173, 7.11], [0.251, 4.937, 7.11], [8.525, 4.158, 7.11], [5.516, 3.378, 7.11], [2.507, 2.598, 7.11], [1.003, 8.055, 7.11], [9.277, 7.276, 7.11], [6.268, 6.496, 7.11], [3.26, 5.717, 7.11], [10.029, 10.394, 7.11], [7.021, 9.614, 7.11], [4.012, 8.835, 7.11]]}}, {"contact_thickness": "2 layers", "contact_strains": [0.0392, 0.0131], "area_A2": 131.93, "weight": 0.243, "values": {"electron_barrier_eV": 1.16, "hole_barrier_eV": 1.085, "work_function_of_slab_underside_eV": 4.796, "vacuum_level_change_on_adding_sheet_eV": 0.111, "rigid_work_of_separation_J_per_m2": 0.235, "spacing_between_outer_planes_A": 3.206}, "largest_force_eV_per_A": 0.008, "structure_from_learned_potential": {"cell_A": [[5.642, 0.0, 0.0], [0.0, 23.386, 0.0], [0.0, 0.0, 33.072]], "symbols": ["Se", "Se", "Pd", "Pd", "Se", "Se", "Se", "Se", "Pd", "Pd", "Se", "Se", "Se", "Se", "Pd", "Pd", "Se", "Se", "Se", "Se", "Pd", "Pd", "Se", "Se", "Cl", "Cl", "Cl", "Cl", "Cl", "Cl", "Cl", "Cl", "Cl", "Cl", "Cl", "Cl", "Cl", "Cl", "Ti", "Ti", "Ti", "Ti", "Ti", "Ti", "Ti", "Ti", "Ti", "Ti", "Ti", "Ti", "Ti", "Ti", "C", "C", "C", "C", "C", "C", "C", "C", "C", "C", "C", "C", "C", "C", "Ti", "Ti", "Ti", "Ti", "Ti", "Ti", "Ti", "Ti", "Ti", "Ti", "Ti", "Ti", "Ti", "Ti", "Cl", "Cl", "Cl", "Cl", "Cl", "Cl", "Cl", "Cl", "Cl", "Cl", "Cl", "Cl", "Cl", "Cl", "Cl", "Cl", "Cl", "Cl", "Cl", "Cl", "Cl", "Cl", "Cl", "Cl", "Cl", "Cl", "Cl", "Cl", "Ti", "Ti", "Ti", "Ti", "Ti", "Ti", "Ti", "Ti", "Ti", "Ti", "Ti", "Ti", "Ti", "Ti", "C", "C", "C", "C", "C", "C", "C", "C", "C", "C", "C", "C", "C", "C", "Ti", "Ti", "Ti", "Ti", "Ti", "Ti", "Ti", "Ti", "Ti", "Ti", "Ti", "Ti", "Ti", "Ti", "Cl", "Cl", "Cl", "Cl", "Cl", "Cl", "Cl", "Cl", "Cl", "Cl", "Cl", "Cl", "Cl", "Cl"], "positions_A": [[4.793, 17.178, 26.072], [6.408, 20.119, 26.057], [7.007, 17.876, 25.294], [9.832, 20.793, 25.264], [7.598, 21.445, 24.497], [9.242, 18.543, 24.547], [4.793, 23.049, 25.983], [6.413, 25.973, 25.877], [7.01, 23.712, 25.175], [9.832, 26.633, 25.083], [7.608, 27.303, 24.322], [9.242, 24.36, 24.412], [4.789, 28.881, 25.822], [6.414, 31.792, 25.842], [7.01, 29.562, 25.046], [9.834, 32.493, 25.09], [7.611, 33.202, 24.36], [9.233, 30.256, 24.308], [4.792, 34.706, 25.93], [6.409, 37.635, 26.015], [7.009, 35.42, 25.179], [9.833, 38.342, 25.256], [7.601, 39.033, 24.518], [9.237, 36.123, 24.453], [2.791, 1.682, 21.153], [-0.019, 0.004, 21.173], [2.803, 5.015, 21.15], [-0.028, 3.343, 21.168], [2.798, 8.346, 21.152], [-0.015, 6.681, 21.166], [2.794, 11.681, 21.156], [-0.029, 10.019, 21.169], [2.808, 15.029, 21.155], [-0.017, 13.362, 21.175], [2.793, 18.378, 21.156], [-0.022, 16.705, 21.176], [2.807, 21.724, 21.155], [-0.021, 20.047, 21.174], [4.692, 1.674, 19.525], [1.867, 0.005, 19.523], [4.694, 5.013, 19.522], [1.866, 3.346, 19.521], [4.692, 8.351, 19.523], [1.867, 6.683, 19.518], [4.694, 11.691, 19.527], [1.865, 10.021, 19.522], [4.697, 15.033, 19.527], [1.868, 13.361, 19.524], [4.694, 18.376, 19.528], [1.867, 16.706, 19.525], [4.696, 21.719, 19.526], [1.868, 20.049, 19.525], [3.75, 3.343, 18.429], [0.929, 1.674, 18.43], [3.751, 6.683, 18.427], [0.929, 5.013, 18.427], [3.75, 10.022, 18.431], [0.929, 8.352, 18.428], [3.753, 13.362, 18.434], [0.93, 11.692, 18.432], [3.752, 16.705, 18.434], [0.933, 15.033, 18.433], [3.752, 20.048, 18.433], [0.931, 18.377, 18.432], [3.752, 0.003, 18.433], [0.932, 21.719, 18.432], [2.81, 1.675, 17.335], [-0.01, 0.004, 17.336], [2.81, 5.015, 17.333], [-0.011, 3.344, 17.334], [2.81, 8.356, 17.334], [-0.011, 6.685, 17.333], [2.812, 11.696, 17.336], [-0.011, 10.026, 17.335], [2.812, 15.036, 17.337], [-0.01, 13.366, 17.337], [2.812, 18.378, 17.337], [-0.01, 16.708, 17.337], [2.812, 21.721, 17.337], [-0.01, 20.049, 17.337], [4.701, 1.67, 15.698], [1.88, 0.0, 15.698], [4.701, 5.011, 15.698], [1.88, 3.341, 15.698], [4.701, 8.352, 15.698], [1.88, 6.682, 15.698], [4.701, 11.693, 15.698], [1.88, 10.023, 15.698], [4.701, 15.034, 15.698], [1.88, 13.364, 15.698], [4.701, 18.375, 15.698], [1.88, 16.704, 15.698], [4.701, 21.716, 15.698], [1.88, 20.045, 15.698], [2.821, 1.67, 12.474], [0.0, 0.0, 12.474], [2.821, 5.011, 12.474], [0.0, 3.341, 12.474], [2.821, 8.352, 12.474], [0.0, 6.682, 12.474], [2.821, 11.693, 12.474], [0.0, 10.023, 12.474], [2.821, 15.034, 12.474], [0.0, 13.364, 12.474], [2.821, 18.375, 12.474], [0.0, 16.704, 12.474], [2.821, 21.716, 12.474], [0.0, 20.045, 12.474], [4.701, 1.67, 10.831], [1.88, 0.0, 10.831], [4.701, 5.011, 10.831], [1.88, 3.341, 10.831], [4.701, 8.352, 10.831], [1.88, 6.682, 10.831], [4.701, 11.693, 10.831], [1.88, 10.023, 10.831], [4.701, 15.034, 10.831], [1.88, 13.364, 10.831], [4.701, 18.375, 10.831], [1.88, 16.704, 10.831], [4.701, 21.716, 10.831], [1.88, 20.045, 10.831], [3.761, 3.341, 9.736], [0.94, 1.67, 9.736], [3.761, 6.682, 9.736], [0.94, 5.011, 9.736], [3.761, 10.023, 9.736], [0.94, 8.352, 9.736], [3.761, 13.364, 9.736], [0.94, 11.693, 9.736], [3.761, 16.704, 9.736], [0.94, 15.034, 9.736], [3.761, 20.045, 9.736], [0.94, 18.375, 9.736], [3.761, 0.0, 9.736], [0.94, 21.716, 9.736], [2.821, 1.67, 8.641], [0.0, 0.0, 8.641], [2.821, 5.011, 8.641], [0.0, 3.341, 8.641], [2.821, 8.352, 8.641], [0.0, 6.682, 8.641], [2.821, 11.693, 8.641], [0.0, 10.023, 8.641], [2.821, 15.034, 8.641], [0.0, 13.364, 8.641], [2.821, 18.375, 8.641], [0.0, 16.704, 8.641], [2.821, 21.716, 8.641], [0.0, 20.045, 8.641], [4.701, 1.67, 7.0], [1.88, 0.0, 7.0], [4.701, 5.011, 7.0], [1.88, 3.341, 7.0], [4.701, 8.352, 7.0], [1.88, 6.682, 7.0], [4.701, 11.693, 7.0], [1.88, 10.023, 7.0], [4.701, 15.034, 7.0], [1.88, 13.364, 7.0], [4.701, 18.375, 7.0], [1.88, 16.704, 7.0], [4.701, 21.716, 7.0], [1.88, 20.045, 7.0]]}, "structure_after_dft": {"cell_A": [[5.642, 0.0, 0.0], [0.0, 23.386, 0.0], [0.0, 0.0, 33.072]], "symbols": ["Se", "Se", "Pd", "Pd", "Se", "Se", "Se", "Se", "Pd", "Pd", "Se", "Se", "Se", "Se", "Pd", "Pd", "Se", "Se", "Se", "Se", "Pd", "Pd", "Se", "Se", "Cl", "Cl", "Cl", "Cl", "Cl", "Cl", "Cl", "Cl", "Cl", "Cl", "Cl", "Cl", "Cl", "Cl", "Ti", "Ti", "Ti", "Ti", "Ti", "Ti", "Ti", "Ti", "Ti", "Ti", "Ti", "Ti", "Ti", "Ti", "C", "C", "C", "C", "C", "C", "C", "C", "C", "C", "C", "C", "C", "C", "Ti", "Ti", "Ti", "Ti", "Ti", "Ti", "Ti", "Ti", "Ti", "Ti", "Ti", "Ti", "Ti", "Ti", "Cl", "Cl", "Cl", "Cl", "Cl", "Cl", "Cl", "Cl", "Cl", "Cl", "Cl", "Cl", "Cl", "Cl", "Cl", "Cl", "Cl", "Cl", "Cl", "Cl", "Cl", "Cl", "Cl", "Cl", "Cl", "Cl", "Cl", "Cl", "Ti", "Ti", "Ti", "Ti", "Ti", "Ti", "Ti", "Ti", "Ti", "Ti", "Ti", "Ti", "Ti", "Ti", "C", "C", "C", "C", "C", "C", "C", "C", "C", "C", "C", "C", "C", "C", "Ti", "Ti", "Ti", "Ti", "Ti", "Ti", "Ti", "Ti", "Ti", "Ti", "Ti", "Ti", "Ti", "Ti", "Cl", "Cl", "Cl", "Cl", "Cl", "Cl", "Cl", "Cl", "Cl", "Cl", "Cl", "Cl", "Cl", "Cl"], "positions_A": [[4.812, 17.168, 25.977], [6.409, 20.111, 25.956], [7.019, 17.876, 25.203], [9.844, 20.791, 25.154], [7.614, 21.441, 24.385], [9.248, 18.549, 24.452], [4.811, 23.042, 25.85], [6.413, 25.958, 25.722], [7.021, 23.704, 25.037], [9.843, 26.625, 24.92], [7.622, 27.298, 24.164], [9.247, 24.355, 24.267], [4.808, 28.866, 25.639], [6.413, 31.772, 25.655], [7.021, 29.554, 24.867], [9.843, 32.489, 24.914], [7.629, 33.221, 24.198], [9.236, 30.263, 24.133], [4.812, 34.686, 25.762], [6.409, 37.613, 25.896], [7.021, 35.42, 25.033], [9.844, 38.344, 25.153], [7.618, 39.049, 24.424], [9.24, 36.149, 24.319], [2.793, 1.683, 21.074], [-0.013, 0.003, 21.098], [2.807, 5.015, 21.071], [-0.024, 3.342, 21.092], [2.803, 8.348, 21.072], [-0.007, 6.681, 21.09], [2.796, 11.681, 21.077], [-0.025, 10.02, 21.092], [2.812, 15.027, 21.081], [-0.013, 13.36, 21.098], [2.794, 18.376, 21.081], [-0.019, 16.704, 21.101], [2.812, 21.725, 21.079], [-0.018, 20.047, 21.101], [4.693, 1.672, 19.441], [1.867, 0.002, 19.439], [4.695, 5.012, 19.438], [1.866, 3.344, 19.435], [4.694, 8.351, 19.438], [1.868, 6.682, 19.433], [4.692, 11.691, 19.442], [1.866, 10.021, 19.436], [4.694, 15.032, 19.444], [1.868, 13.361, 19.44], [4.693, 18.375, 19.446], [1.867, 16.703, 19.442], [4.695, 21.717, 19.443], [1.867, 20.047, 19.442], [3.752, 3.341, 18.368], [0.93, 1.671, 18.369], [3.754, 6.682, 18.367], [0.931, 5.012, 18.366], [3.752, 10.022, 18.369], [0.931, 8.352, 18.366], [3.753, 13.363, 18.372], [0.93, 11.693, 18.369], [3.752, 16.704, 18.374], [0.932, 15.033, 18.372], [3.753, 20.046, 18.374], [0.931, 18.375, 18.373], [3.753, 0.001, 18.371], [0.932, 21.717, 18.371], [2.813, 1.671, 17.3], [-0.007, 0.0, 17.301], [2.814, 5.012, 17.298], [-0.008, 3.341, 17.299], [2.814, 8.352, 17.298], [-0.007, 6.682, 17.298], [2.813, 11.693, 17.3], [-0.008, 10.023, 17.299], [2.814, 15.034, 17.302], [-0.007, 13.363, 17.302], [2.814, 18.375, 17.303], [-0.007, 16.704, 17.303], [2.814, 21.716, 17.302], [-0.007, 20.045, 17.303], [4.701, 1.67, 15.654], [1.88, 0.0, 15.654], [4.701, 5.011, 15.654], [1.88, 3.341, 15.654], [4.701, 8.352, 15.654], [1.88, 6.682, 15.654], [4.701, 11.693, 15.654], [1.88, 10.023, 15.654], [4.701, 15.034, 15.654], [1.88, 13.364, 15.654], [4.701, 18.375, 15.654], [1.88, 16.704, 15.654], [4.701, 21.716, 15.654], [1.88, 20.045, 15.654], [2.821, 1.67, 12.559], [0.0, 0.0, 12.559], [2.821, 5.011, 12.559], [0.0, 3.341, 12.559], [2.821, 8.352, 12.559], [0.0, 6.682, 12.559], [2.821, 11.693, 12.559], [0.0, 10.023, 12.559], [2.821, 15.034, 12.559], [0.0, 13.364, 12.559], [2.821, 18.375, 12.559], [0.0, 16.704, 12.559], [2.821, 21.716, 12.559], [0.0, 20.045, 12.559], [4.701, 1.67, 10.913], [1.88, 0.0, 10.913], [4.701, 5.011, 10.913], [1.88, 3.341, 10.913], [4.701, 8.352, 10.913], [1.88, 6.682, 10.913], [4.701, 11.693, 10.913], [1.88, 10.023, 10.913], [4.701, 15.034, 10.913], [1.88, 13.364, 10.913], [4.701, 18.375, 10.913], [1.88, 16.704, 10.913], [4.701, 21.716, 10.913], [1.88, 20.045, 10.913], [3.761, 3.341, 9.843], [0.94, 1.67, 9.843], [3.761, 6.682, 9.843], [0.94, 5.011, 9.843], [3.761, 10.023, 9.843], [0.94, 8.352, 9.843], [3.761, 13.364, 9.843], [0.94, 11.693, 9.843], [3.761, 16.704, 9.843], [0.94, 15.034, 9.843], [3.761, 20.045, 9.843], [0.94, 18.375, 9.843], [3.761, 0.0, 9.843], [0.94, 21.716, 9.843], [2.821, 1.67, 8.774], [0.0, 0.0, 8.774], [2.821, 5.011, 8.774], [0.0, 3.341, 8.774], [2.821, 8.352, 8.774], [0.0, 6.682, 8.774], [2.821, 11.693, 8.774], [0.0, 10.023, 8.774], [2.821, 15.034, 8.774], [0.0, 13.364, 8.774], [2.821, 18.375, 8.774], [0.0, 16.704, 8.774], [2.821, 21.716, 8.774], [0.0, 20.045, 8.774], [4.701, 1.67, 7.126], [1.88, 0.0, 7.126], [4.701, 5.011, 7.126], [1.88, 3.341, 7.126], [4.701, 8.352, 7.126], [1.88, 6.682, 7.126], [4.701, 11.693, 7.126], [1.88, 10.023, 7.126], [4.701, 15.034, 7.126], [1.88, 13.364, 7.126], [4.701, 18.375, 7.126], [1.88, 16.704, 7.126], [4.701, 21.716, 7.126], [1.88, 20.045, 7.126]]}}], "run_times": ["starting structure from the learned potential PET-MAD, 2 runs (164 to 174 atoms): 79 to 108 s each on 16 vCPUs (AMD EPYC).", "r²SCAN+rVV10 relaxation in our DFT code, 2 runs (164 to 174 atoms): 984 to 1,313 s each on 60 vCPUs (AMD EPYC).", "r²SCAN+rVV10 single point in our DFT code, 2 runs (164 to 174 atoms): 300 to 314 s each on 60 vCPUs (AMD EPYC).", "r²SCAN+rVV10 single points on the whole and its two parts in our DFT code, 2 runs (164 to 174 atoms): 186 to 270 s each on 60 vCPUs (AMD EPYC)."]}